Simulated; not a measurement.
{"step": "Si2Cl6* → 2 SiCl3*", "covered_by": "Cl*, 12 in the cell, or 7.9 a nm²", "face": "TaSi₂(10-12)", "about": "Part of a network of reactions for the thermal atomic layer deposition of TaSi2 on itself. The slab was cut from the crystal at rev-vdW-DF2's lattice (a = 4.800, c = 6.586 Å), and is 7.6 Å thick, with its lowest 52% of atoms held and Si outermost. In rev-vdW-DF2 it had the lowest surface energy of 24 endings of 6 low-index faces that aren't polar, each in its smallest cell, at chemical potentials midway between those of the film's equilibria with its two neighbouring solids. In rev-vdW-DF2's tests of this slab with Cl, CO and an adatom, a finer k-mesh than the energies' moved an energy of adsorption by up to 0.009 eV (0.6%), a wider cell (where the site was the same) by 0.01 eV (0.7%), and more held layers by 0.06 eV (3.8%), where the percentages are of those energies' mean size.", "method": "Plane-wave PAW DFT in our DFT code. rev-vdW-DF2 made the structures and vibrations, from starts that learned potentials proposed, and r²SCAN+rVV10, optB88-vdW and RPBE are single points on those structures. optB88-vdW is close kin to rev-vdW-DF2, so their agreement shows little. RPBE has no dispersion, so it binds large fragments too weakly, to the slab and to each other. A star marks what is adsorbed. Energies are electronic, with no zero-point energy unless they say so. PET-MAD ran with D3 dispersion. The slab is Ta27Si60, with its lowest 45 atoms held, in a cell of 1.53 nm² by 27.5 Å, with a dipole correction. Its k-mesh is 2×2 shifted for structures and 3×3 shifted for energies, which are extrapolated from a Gaussian smearing of 0.2 eV. Each energy had a search for lower electronic states. rev-vdW-DF2's also tested for a magnet, and the other methods have spin only where it found one. In a bond or a structure the slab's atoms are marked (s) and the layer's (l), and z is from the slab's highest atom under the layer alone. Atoms count as bonded within 1.22 times the sum of their covalent radii plus 0.1 Å, and hollows of different stacking aren't told apart. Wavenumbers are with the slab held still, so by the reduced mass the stretch of a bond to one of its atoms is too low, by up to about half where that atom is much the lighter. The layer is held still too, so the stretch of a heavy atom's bond to one of its light atoms can be several times too low. The layer's copies are spectators, and whatever the equation names is added to them. Every structure has that same count, which stay whole on the slab but are arranged anew, and its energy is taken against the layer alone, as its own search arranged it, which needn't be the lowest way. What is added can squeeze the spectators into the rest of a small cell, which can cost more than on a wide face at this coverage. Only a metal atom that is added, bare or in a complex, may bond to spectators, and not if one of its ligands is their like. Any other bond to one counts as another species, and so as another step. Whether such a layer would form, or last at a process's temperature, isn't tested here. Each reactant and product is at its lowest found, in a cell of its own with the whole layer. But Si2Cl6* was sought by landing the free molecule, so a lower form may lie behind a barrier. A path may pass through such a form, and the values still count from the given one.", "the_layer_alone_in_rev-vdW-DF2": {"copies_by_their_bonds": {"Cl to 1 Si and 1 Ta": 6, "Cl to 1 Si": 5, "Cl to 2 Ta": 1}, "it_rebuilds_the_face": "It moves atoms of the slab by up to about 1.3 Å."}, "search": "The learned potential PET-MAD began 36 scans and 80 guesses with the bonds half made, tried tops in 80 further arrangements of the spectators, and refined the lowest. DFT tried 2 of its lowest paths, and a lower one may exist. Moves between sites, of the spectators too, are taken to be faster than the step.", "known_errors": ["Against 15 barriers of small molecules on Ru, Rh, Ir and NiAl, derived from measurements (three are those of functionals that match molecular beams, one of them RPBE), the mean absolute error was 0.41 eV (46% of the mean size) in rev-vdW-DF2, 0.50 (55%) in r²SCAN+rVV10, 0.35 (39%) in optB88-vdW and 0.16 (18%) in RPBE. On average rev-vdW-DF2 put the 7 from the gas 0.56 eV (77%) too low, the 5 splittings on the surface 0.29 eV (31%) too low and the 3 recombinations 0.28 eV (22%) too high. In rev-vdW-DF2, 29 differences between them of over 0.2 eV (0.87 on average) were 58% off, and 86% had the right sign. So rev-vdW-DF2 missed our pass mark (0.2 eV and 25%, with differences under 50% off and 85% right in sign). RPBE met it. Trends between faces are barely tested. No measured case had a halogen, a precursor or a large ligand, or was on Mo or a silicide.", "That check is of clean faces. Among spectators only two values were checked, water's binding among O on Ru and CO's barrier to burning among O on Rh (with 0.44 of a layer, against the measured 0.5), and the mean absolute error was 0.18 eV (20% of the mean size) in rev-vdW-DF2, 0.33 (37%) in r²SCAN+rVV10, 0.18 (21%) in optB88-vdW and 0.27 (30%) in RPBE. These are too few for a pass.", "A lower arrangement may exist. A fragment that is no step's reactant has seldom had such a start.", "Of 161 random states and tops on covered faces, a search twice as long from another seed found one lower by over 0.1 eV for 29 (18%), by 1.12 eV at most, and only a higher one for 25. It found one for 1 of the 2 that had none.", "In 14 random cases with no spin in the narrower cells, VASP's r²SCAN+rVV10 gave the saddles' heights over their two ends within 0.008 eV of this program's on average (1.0% of their mean size), and 0.04 eV at worst."], "outcome": "The top is a saddle that was converged on DFT's forces, with a negative curvature along its mode. DFT relaxations from its two sides gave the structures before and after it. Those could stop at 0.05 eV/Å, so either may be a shelf and no true minimum. It's the highest point of a path of several stages, not all of which DFT followed. The reactants are still whole on both sides of this saddle, so it only changes how they're bound. A further search went on from there towards the products, and its top lies 0.05 eV lower in rev-vdW-DF2.", "top_above_the_reactants_eV": {"covered": {"rev-vdW-DF2": 2.65, "r²SCAN+rVV10": 2.98, "optB88-vdW": 2.64, "RPBE": 4.57, "range": "1.93 eV, 60% of their mean size (0.34 eV without RPBE)"}, "clean": {"rev-vdW-DF2": 0.61, "r²SCAN+rVV10": 0.92, "optB88-vdW": 0.66, "RPBE": 1.25}}, "top_above_the_free_molecule_eV": {"covered": {"rev-vdW-DF2": 2.25, "r²SCAN+rVV10": 2.55, "optB88-vdW": 2.06, "RPBE": 4.82, "range": "2.76 eV, 95% of their mean size (0.49 eV without RPBE)", "signs": "agree"}, "clean": {"rev-vdW-DF2": 0.09, "r²SCAN+rVV10": 0.37, "optB88-vdW": -0.01, "RPBE": 1.67}}, "rise_of_the_top_from_the_clean_face_eV": {"rev-vdW-DF2": 2.16, "r²SCAN+rVV10": 2.18, "optB88-vdW": 2.07, "RPBE": 3.15, "range": "1.08 eV, 45% of their mean size (0.11 eV without RPBE)", "signs": "agree"}, "rates": {"about": "By transition-state theory, at kT/h over the highest in free energy of the top and the two sides, with no tunnelling, diffusion or count of equivalent paths. Where two fragments meet, a constant is per site, and is to be multiplied by both coverages. The adsorbate's atoms vibrate harmonically on a rigid slab, with imaginary modes and those under 50 cm⁻¹ raised to that, which understates the entropy of what is loosely bound. They leave out the layer's own vibrations and the entropy of its arrangements. The products apart have no energy here, so no rise to them is counted.", "°C": [200, 300, 400], "forward": {"rev-vdW-DF2_zero_point_change_to_the_top_eV": -0.03, "rev-vdW-DF2_prefactor_over_the_top_at_300_°C_per_s": "1.9e+11", "log10_rate_constant_per_s": {"rev-vdW-DF2": [-16.7, -11.8, -8.3], "r²SCAN+rVV10": [-20.2, -14.7, -10.8], "optB88-vdW": [-16.6, -11.7, -8.3], "RPBE": [-37.1, -28.6, -22.7], "range": [20.5, 16.9, 14.4], "range_without_RPBE": [3.6, 3.0, 2.5]}}, "from_the_gas": {"about": "Of an ideal gas that is trapped at every collision, and then either leaves or takes this step, on 15 sites a nm². It assumes a free way to where the path begins, which may be a ready hole in the layer, so the real chance may be orders of magnitude lower.", "collisions_per_site_and_s_at_10_Pa": [4900.0, 4500.0, 4100.0], "log10_chance_per_collision_if_the_way_in_is_free": {"rev-vdW-DF2": [-29.9, -25.6, -22.5], "r²SCAN+rVV10": [-33.1, -28.2, -24.7], "optB88-vdW": [-27.9, -23.9, -21.1], "RPBE": [-57.3, -48.2, -41.7], "range": [29.4, 24.3, 20.6], "range_without_RPBE": [5.2, 4.3, 3.6]}}}, "in_rev-vdW-DF2": {"apart": {"Si2Cl6*": "it lies clear of the slab"}, "along_the_path": {"before": {"eV_against_the_top_on_the_structures_mesh": -1.8, "parting_Si2–Si5_Å": 2.34, "bonded": "it lies clear of the slab"}, "top": {"eV_against_the_top_on_the_structures_mesh": 0.0, "parting_Si2–Si5_Å": 2.49, "bonded": "Si to 1 Si"}, "after": {"eV_against_the_top_on_the_structures_mesh": -0.1, "parting_Si2–Si5_Å": 2.62, "bonded": "Si to 1 Si; Cl to 1 Si"}}, "at_the_top": {"bonds_to_the_slab_Å": {"Si2–Si(s)": [2.65]}, "own_bonds_Å": {"Cl1–Si2": 2.13, "Si2–Cl3": 2.21, "Si2–Cl4": 2.1, "Si2–Si5": 2.49, "Si5–Cl6": 2.14, "Si5–Cl7": 2.06, "Si5–Cl8": 2.08}, "bader_charge_e": -0.48, "bader_charges_e": {"Cl1": -0.69, "Si2": 1.82, "Cl3": -0.69, "Cl4": -0.71, "Si5": 1.89, "Cl6": -0.69, "Cl7": -0.7, "Cl8": -0.71}, "work_function_eV": {"the_layer_alone": 5.29, "with_it": 5.92}, "wavenumbers_cm-1": "1i 40 48 56 70 74 88 101 109 122 140 148 174 179 202 205 237 264 336 395 435 488 502 532", "to_the_nearest_spectators_Å": ["Cl3–Cl(l) 3.10", "Si5–Cl(l) 3.14", "Cl6–Cl(l) 3.18"], "structure_Å": "Cl1 0.00 0.00 3.99; Si2 -1.57 -0.61 2.68; Cl3 -0.38 -2.39 2.13; Cl4 -3.02 -1.71 3.74; Si5 -2.57 1.55 3.46; Cl6 -3.97 2.43 2.10; Cl7 -3.71 1.31 5.16; Cl8 -1.32 3.15 3.89; Si(s) -1.86 -0.70 0.05; Cl(l) -0.87 -5.44 1.91; Cl(l) -0.95 1.94 0.79; Cl(l) -6.61 2.31 0.33"}}, "notes": ["In RPBE the reactant lies above the free molecule at this structure, so barriers and rates from that state mean little there."], "doubts": ["Some of these results are doubtful; see the notes after them."], "notes_on_the_results": {"doubts": ["Si2Cl6*, with the layer, moves an atom of the slab by about 1.27 Å, so it doesn't simply lie on the face as that was cut.", "In rev-vdW-DF2 2 of 5 starts of Si2Cl6* didn't stay as they were. The lowest of those moved an atom of the surface by 2.0 Å, 0.03 eV above the given state.", "The top, with the layer, moves an atom of the slab by about 1.31 Å, so it doesn't simply lie on the face as that was cut."]}, "run_times": ["a search for a fragment's layers with the learned potential PET-MAD (108 atoms): 3,490 s on 16 vCPUs (AMD EPYC).", "anneals by molecular dynamics, and relaxations with a learned potential, and not DFT (99 atoms): 97 s on one shared H100.", "relaxations with a learned potential, and not DFT (99 atoms): 2 s on one shared H100.", "rev-vdW-DF2 relaxation of a slab in our DFT code, 5 runs (99 atoms): 101 to 226 s each on 16 vCPUs (AMD EPYC).", "rev-vdW-DF2 single point on a slab in our DFT code, with a search for lower electronic states, 6 runs (99 to 107 atoms): 46 to 790 s each on 16 vCPUs (AMD EPYC, Intel Xeon).", "a search for a fragment's poses with the learned potential PET-MAD (95 atoms): 950 s on 16 vCPUs (AMD EPYC).", "a search for a step's saddles with the learned potential PET-MAD, 3 runs (95 to 107 atoms): 1,497 to 6,431 s each on 16 vCPUs (AMD EPYC, Intel Xeon).", "a search for a fragment's poses among spectators with the learned potential PET-MAD (107 atoms): 1,044 s on 16 vCPUs (AMD EPYC).", "rev-vdW-DF2 search for a saddle and its ends in our DFT code, with the learned potential PET-MAD choosing the steps, 2 runs (107 atoms): 1,635 to 2,352 s each on 16 vCPUs (Intel Xeon).", "r²SCAN+rVV10 single point on a slab in our DFT code, with a search for lower electronic states, 3 runs (99 to 107 atoms): 188 to 421 s each on 16 vCPUs (AMD EPYC, Intel Xeon).", "optB88-vdW single point on a slab in our DFT code, with a search for lower electronic states, 3 runs (99 to 107 atoms): 75 to 175 s each on 16 vCPUs (AMD EPYC, Intel Xeon).", "RPBE single point on a slab in our DFT code, with a search for lower electronic states, 3 runs (99 to 107 atoms): 85 to 104 s each on 16 vCPUs (AMD EPYC, Intel Xeon).", "rev-vdW-DF2 force constants of an adsorbate by finite differences in our DFT code, 2 runs (107 atoms): 955 to 1,022 s each on 16 vCPUs (Intel Xeon)."]}